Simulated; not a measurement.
{"material": "Rh(001) on VB(101) (CrB structure)", "family": "metal films on ceramics with which they would react", "design": {"metal": "Rh(001)", "substrate": "VB(101)"}, "interface": "Rh(001) on VB(101) (CrB structure)", "metal_structure": "fcc", "model": "A clean film on a clean face, at 0 K. It is strained to a common cell with at least six of its atoms to a layer, and never to a smaller one or a multiple of that, even where the two lattices match, so it usually meets the face at many different sites. The work of adhesion is the work to part them, or twice the metal's surface energy if that is less. The contact angle follows from it by the Young–Dupré equation.", "method": "r²SCAN+rVV10 with PAW at 450 eV, in the DFT code. The learned potential PET-MAD searched for the face's reconstruction and the film's placing, and DFT relaxed the lowest that it found, with the ceramic's lower half held and the film's outer layers rigid. There is no dipole correction. Each material's crystal and surface energy, and an insulator's band edges, were calculated once beforehand, and aren't among this design's timed runs.", "check_against_measurements": {"summary": "This method failed its check. On 45 pairs that would react, changes in the work of adhesion were 1.3 J/m² from those of liquid drops, mostly read at second hand, where 0.45 was allowed and predicting none gives 0.94. Under half of the large changes had the right sign. The drops' works were divided by 0.78, for temperature. A real drop lies on the products of its reaction, while this film lies on the unreacted crystal. The angle was not scored, and the height and any barrier are unchecked.", "properties": {}}, "work_of_adhesion_J_per_m2": 5.28, "work_to_part_J_per_m2": 5.28, "work_to_part_before_sides_relax_J_per_m2": 6.22, "work_to_part_by_PET_MAD_J_per_m2": 4.52, "given_back_as_sides_relax_J_per_m2": {"film": 0.66, "ceramic": 0.28}, "contact_angle_degrees": 44, "metal_surface_energy_J_per_m2": 3.08, "ceramic_surface_energy_mean_of_both_faces_J_per_m2": 3.91, "first_layer_above_highest_ceramic_atom_angstrom": 1.39, "first_layer_to_nearest_ceramic_atom": {"Rh–V": {"least_angstrom": 2.24, "mean_angstrom": 2.51, "film_atoms": 9, "film_atoms_near_the_least": 5, "near_means_within_angstrom": 0.35}, "Rh–B": {"least_angstrom": 2.05, "mean_angstrom": 2.25, "film_atoms": 9, "film_atoms_near_the_least": 6, "near_means_within_angstrom": 0.35}}, "in_the_top_angstrom_of_a_cell_of_the_bare_face": "4 B and 2 V", "area_angstrom2": 67.6, "film_principal_strains": [0.0523, -0.0053], "angle_as_laid_between_film_shortest_in_plane_bond_and_face_shortest_repeat_degrees": 0.0, "k_mesh": [3, 3, 1], "crystals": ["VB is indexed in Cmcm, with a = 3.025 Å, b = 7.993 Å, c = 2.954 Å, as DFT relaxed it. It started from the Crystallography Open Database's entry 2107291, which PET-MAD relaxed first."], "structure_relaxed_by_PET_MAD": {"cell_angstrom": [[0.0, 7.993, 0.0], [-8.457, 0.0, 0.0], [0.0, 0.0, 25.632]], "elements": ["V", "V", "V", "V", "B", "B", "B", "B", "V", "V", "V", "V", "B", "B", "B", "B", "V", "V", "V", "V", "B", "B", "B", "B", "V", "V", "V", "V", "B", "B", "B", "B", "V", "V", "B", "B", "V", "V", "B", "B", "V", "V", "V", "V", "B", "B", "B", "B", "V", "V", "V", "V", "B", "B", "B", "B", "V", "V", "V", "V", "B", "B", "B", "B", "Rh", "Rh", "Rh", "Rh", "Rh", "Rh", "Rh", "Rh", "Rh", "Rh", "Rh", "Rh", "Rh", "Rh", "Rh", "Rh", "Rh", "Rh", "Rh", "Rh", "Rh", "Rh", "Rh", "Rh", "Rh", "Rh", "Rh", "Rh", "Rh", "Rh", "Rh", "Rh", "Rh", "Rh", "Rh", "Rh"], "positions_angstrom": [[-3.676, 5.207, 5.536], [-7.904, 5.207, 5.536], [-1.561, 6.782, 5.536], [-5.79, 6.782, 5.536], [-3.634, 7.44, 5.5], [-7.862, 7.44, 5.5], [-1.52, 4.549, 5.5], [-5.748, 4.549, 5.5], [-2.591, 1.156, 6.544], [-6.819, 1.156, 6.544], [-0.477, 2.84, 6.545], [-4.705, 2.84, 6.545], [-2.584, 3.463, 6.384], [-6.813, 3.463, 6.384], [-0.47, 0.533, 6.384], [-4.698, 0.533, 6.384], [-1.497, 5.187, 7.592], [-5.725, 5.187, 7.592], [-3.611, 6.803, 7.592], [-7.839, 6.803, 7.592], [-1.49, 7.508, 7.57], [-5.718, 7.508, 7.57], [-3.604, 4.482, 7.57], [-7.833, 4.482, 7.57], [-0.416, 1.181, 8.627], [-4.645, 1.181, 8.627], [-2.53, 2.816, 8.627], [-6.759, 2.816, 8.627], [-0.416, 3.495, 8.627], [-4.645, 3.495, 8.627], [-2.53, 0.502, 8.627], [-6.759, 0.502, 8.627], [-3.562, 5.181, 9.731], [-7.792, 5.187, 9.697], [-3.553, 7.479, 9.713], [-7.786, 7.479, 9.689], [-1.452, 6.806, 9.714], [-5.672, 6.808, 9.711], [-1.447, 4.511, 9.711], [-5.664, 4.516, 9.703], [-2.476, 1.15, 10.802], [-6.695, 1.168, 10.73], [-0.364, 2.835, 10.736], [-4.582, 2.83, 10.786], [-2.482, 3.507, 10.749], [-6.704, 3.529, 10.706], [-0.37, 0.479, 10.718], [-4.585, 0.479, 10.744], [-1.402, 5.191, 11.882], [-5.641, 5.182, 11.893], [-3.522, 6.804, 11.885], [-7.749, 6.803, 11.797], [-1.384, 7.48, 11.878], [-5.648, 7.468, 11.848], [-3.522, 4.488, 11.868], [-7.751, 4.521, 11.812], [-0.261, 1.202, 12.706], [-4.575, 1.147, 12.777], [-2.382, 2.817, 12.78], [-6.685, 2.823, 12.682], [-0.302, 3.468, 12.799], [-4.569, 3.443, 12.986], [-2.38, 0.506, 12.989], [-6.677, 0.565, 12.812], [-6.409, 9.715, 14.692], [-3.609, 10.119, 14.732], [-9.29, 9.95, 14.755], [-6.132, 7.017, 14.061], [-3.529, 7.484, 14.484], [-9.357, 7.146, 14.07], [-6.292, 12.467, 14.418], [-3.478, 12.921, 14.015], [-9.174, 12.555, 14.48], [-7.78, 11.293, 16.42], [-5.024, 11.316, 16.451], [-2.171, 11.407, 16.462], [-7.835, 8.534, 16.438], [-4.972, 8.544, 16.469], [-2.167, 8.598, 16.454], [-7.736, 5.962, 16.232], [-4.948, 5.952, 16.336], [-2.149, 5.984, 16.346], [-6.394, 9.95, 18.238], [-3.575, 9.95, 18.238], [-9.213, 9.95, 18.238], [-6.394, 7.286, 18.238], [-3.575, 7.286, 18.238], [-9.213, 7.286, 18.238], [-6.394, 12.615, 18.238], [-3.575, 12.615, 18.238], [-9.213, 12.615, 18.238], [-7.804, 11.282, 20.132], [-4.985, 11.282, 20.132], [-2.166, 11.282, 20.132], [-7.804, 8.618, 20.132], [-4.985, 8.618, 20.132], [-2.166, 8.618, 20.132], [-7.804, 5.954, 20.132], [-4.985, 5.954, 20.132], [-2.166, 5.954, 20.132]]}, "structure_relaxed_by_DFT": {"cell_angstrom": [[0.0, 7.993, 0.0], [-8.457, 0.0, 0.0], [0.0, 0.0, 25.632]], "elements": ["V", "V", "V", "V", "B", "B", "B", "B", "V", "V", "V", "V", "B", "B", "B", "B", "V", "V", "V", "V", "B", "B", "B", "B", "V", "V", "V", "V", "B", "B", "B", "B", "V", "V", "B", "B", "V", "V", "B", "B", "V", "V", "V", "V", "B", "B", "B", "B", "V", "V", "V", "V", "B", "B", "B", "B", "V", "V", "V", "V", "B", "B", "B", "B", "Rh", "Rh", "Rh", "Rh", "Rh", "Rh", "Rh", "Rh", "Rh", "Rh", "Rh", "Rh", "Rh", "Rh", "Rh", "Rh", "Rh", "Rh", "Rh", "Rh", "Rh", "Rh", "Rh", "Rh", "Rh", "Rh", "Rh", "Rh", "Rh", "Rh", "Rh", "Rh", "Rh", "Rh", "Rh", "Rh"], "positions_angstrom": [[-3.676, 5.207, 5.536], [-7.904, 5.207, 5.536], [-1.561, 6.782, 5.536], [-5.79, 6.782, 5.536], [-3.634, 7.44, 5.5], [-7.862, 7.44, 5.5], [-1.52, 4.549, 5.5], [-5.748, 4.549, 5.5], [-2.591, 1.156, 6.544], [-6.819, 1.156, 6.544], [-0.477, 2.84, 6.545], [-4.705, 2.84, 6.545], [-2.584, 3.463, 6.384], [-6.813, 3.463, 6.384], [-0.47, 0.533, 6.384], [-4.698, 0.533, 6.384], [-1.497, 5.187, 7.592], [-5.725, 5.187, 7.592], [-3.611, 6.803, 7.592], [-7.839, 6.803, 7.592], [-1.49, 7.508, 7.57], [-5.718, 7.508, 7.57], [-3.604, 4.482, 7.57], [-7.833, 4.482, 7.57], [-0.416, 1.181, 8.627], [-4.645, 1.181, 8.627], [-2.53, 2.816, 8.627], [-6.759, 2.816, 8.627], [-0.416, 3.495, 8.627], [-4.645, 3.495, 8.627], [-2.53, 0.502, 8.627], [-6.759, 0.502, 8.627], [-3.571, 5.176, 9.714], [-7.8, 5.186, 9.687], [-3.557, 7.478, 9.715], [-7.793, 7.478, 9.688], [-1.462, 6.806, 9.698], [-5.678, 6.808, 9.69], [-1.449, 4.51, 9.714], [-5.672, 4.513, 9.705], [-2.479, 1.152, 10.782], [-6.702, 1.168, 10.709], [-0.366, 2.831, 10.71], [-4.592, 2.822, 10.772], [-2.487, 3.506, 10.737], [-6.709, 3.532, 10.7], [-0.378, 0.464, 10.702], [-4.592, 0.471, 10.729], [-1.411, 5.185, 11.894], [-5.646, 5.178, 11.898], [-3.536, 6.801, 11.89], [-7.754, 6.805, 11.792], [-1.396, 7.474, 11.864], [-5.655, 7.464, 11.81], [-3.531, 4.486, 11.838], [-7.757, 4.525, 11.812], [-0.265, 1.21, 12.673], [-4.586, 1.136, 12.758], [-2.374, 2.824, 12.762], [-6.692, 2.806, 12.684], [-0.305, 3.447, 12.794], [-4.57, 3.407, 12.966], [-2.393, 0.522, 12.992], [-6.693, 0.558, 12.785], [-6.366, 9.725, 14.666], [-3.556, 10.05, 14.707], [-9.247, 9.984, 14.709], [-6.077, 7.037, 14.024], [-3.476, 7.404, 14.457], [-9.29, 7.211, 14.087], [-6.306, 12.475, 14.385], [-3.505, 12.84, 14.011], [-9.172, 12.616, 14.427], [-7.769, 11.282, 16.373], [-4.978, 11.302, 16.4], [-2.168, 11.411, 16.41], [-7.824, 8.55, 16.389], [-4.946, 8.534, 16.42], [-2.142, 8.605, 16.405], [-7.721, 5.968, 16.211], [-4.94, 5.947, 16.311], [-2.13, 5.986, 16.329], [-6.373, 9.949, 18.191], [-3.554, 9.949, 18.191], [-9.192, 9.949, 18.191], [-6.373, 7.285, 18.191], [-3.554, 7.285, 18.191], [-9.192, 7.285, 18.191], [-6.373, 12.614, 18.191], [-3.554, 12.614, 18.191], [-9.192, 12.614, 18.191], [-7.782, 11.281, 20.085], [-4.963, 11.281, 20.085], [-2.144, 11.281, 20.085], [-7.782, 8.617, 20.085], [-4.963, 8.617, 20.085], [-2.144, 8.617, 20.085], [-7.782, 5.952, 20.085], [-4.963, 5.952, 20.085], [-2.144, 5.952, 20.085]]}, "notes_on_the_results": {"warnings": ["By PET-MAD's energies of known phases, these two would react, by 0.14 eV an atom. This is their contact before any new phase has grown."]}, "run_times": ["search of a film's placings with PET-MAD (100 atoms): 82 s on 16 vCPUs (AMD EPYC).", "r²SCAN+rVV10 relaxation of a slab, 5 runs (36 to 100 atoms): 18 to 529 s each on 16 vCPUs (AMD EPYC, Intel Xeon)."]}